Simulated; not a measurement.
{"formula": "Er2Mg2Ru", "space_group": "I4/mmm", "property": "phonon-limited electrical resistivity", "method": {"name": "Harmonic phonons and their coupling to the electrons by linear response in r²SCAN, without spin–orbit coupling, and then the Boltzmann equation, whose result our own script scales to the converged plasma energy", "program": "our DFT code", "known_error": "In our tests it gave 0.35 to 1.6 times the measured resistivities of 37 compounds, and typically 0.85 times, but no crystal in those tests has 4f moments."}, "notes": ["The mesh of phonons stands for a supercell 16 Å wide. The electrons' smearing of 0.4 eV, with which the phonons were calculated, can hide a weak charge-density wave. For the sums over the Fermi surface, the phonons and their coupling were interpolated onto a much denser mesh.", "The resistivity that is given without an axis is the inverse of the conductivity's mean over directions, the mean free path is a mean too, and the plasma energy a root mean square.", "The 4f moments of Er, which would scatter the carriers too, are left out.", "In our tests on 20 superconductors, λ in r²SCAN was typically 1.5 times the value inferred from experiment.", "The remaining notes are on the crystal's structure and ground state.", "Er is calculated as trivalent, with its 4f electrons held in the core, so their moment and levels are left out. Its PAW file is pslibrary's, regenerated with an added f projector that was set by agreement with VASP."], "caution": "Some of these results are doubtful; see the notes after them.", "values": {"resistivity_300K_microohm_cm": 11, "resistivity_by_axis_300K_microohm_cm": {"a": 13, "c": 9.2}, "resistivity_rise_300K_percent_per_K": 0.36, "resistivity_77K_microohm_cm": 1.8, "resistivity_of_8nm_wire_along_best_of_three_axes_300K_microohm_cm": 18, "current_weighted_mean_free_path_300K_nm": 14, "drude_lifetime_300K_fs": 19, "electronic_thermal_conductivity_by_wiedemann_franz_300K_W_per_m_K": 64, "plasma_energy_eV": 4.7, "plasma_energy_by_axis_eV": {"a": 4.5, "c": 5.2}, "root_mean_square_fermi_speed_1e6_m_per_s": 0.66, "states_of_both_spins_at_fermi_level_per_eV_per_atom": 0.46, "electron_phonon_coupling_lambda": 0.23, "transport_electron_phonon_coupling": 0.22, "phonon_energy_below_which_half_of_the_transport_coupling_lies_meV": 17, "phonon_energy_below_which_half_of_the_resistivity_at_77K_lies_meV": 14}, "structure": {"cell": {"a": 3.38, "c": 20.193}, "sites": [["Er", "4e", 0, 0, 0.4201], ["Mg", "4e", 0, 0, 0.2021], ["Ru", "2a", 0, 0, 0]], "relaxed_in": "r²SCAN", "starting_structure": "a calculated one from the Materials Project"}, "ground_state": {"method": "r²SCAN", "program": "our DFT code", "energy_above_hull_meV_per_atom": 0, "magnetic_order_without_4f_moments": "none"}, "notes_on_the_results": {"notes": ["The values aren't for the structure given, but for the one to which it relaxes again in r²SCAN, where its volume is 0.4% larger.", "In μΩ cm, the resistivity is 1207 times the transport coupling, λ_tr, over the square of the plasma energy in eV, times 0.96 for how fully 300 K excites the phonons, and times 1.00 for the rest: the current favours the states that scatter least, and the bands change within kT of the Fermi level. The rise with temperature and the value at 77 K are by Ziman's formula, which at 77 K lay 10 to 80% above the full Boltzmann equation in our tests.", "The wire is a square one along c, the best of three directions at right angles, whose walls scatter every electron diffusely. Wires in other directions may differ: in our two tests on cubic metals, they gave up to 7% more in NiAl, and about twice as much in ReO₃.", "The mean free path isn't scaled to the converged plasma energy, and its convergence with the mesh for the Fermi surface wasn't checked. With an eighth of the points on the mesh for the Fermi surface, the resistivity comes out within 1%, and the wire's differs by 1%. The full mesh's density of states is within 3% of the converged one. The phonons' own mesh wasn't refined. The phonons were calculated directly at none of the wavevectors that would double the primitive cell, so an instability there could be missed."]}, "run_times": {"this_property": ["Our DFT code, r²SCAN single point, 2 runs (5 atoms): 3 s (100 k-points) and 33 s (1,125 k-points) on 4 vCPUs.", "Our DFT code, r²SCAN relaxation (5 atoms, 324 k-points, 5 steps): 7 s on 4 vCPUs (Intel Xeon 6975P-C).", "Our DFT code, r²SCAN DFPT electron–phonon coupling with its ground state, Boltzmann resistivity and Eliashberg equations (5 atoms, 200 k-points, 25-point q-mesh, 5,400-point fine k- and q-mesh): 16 min on 16 vCPUs (AMD EPYC).", "Together these used 4.4 vCPU-hours."]}}